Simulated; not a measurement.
{"formula": "TlAg2IF2", "space_group": "P2_1/m", "property": "electric field gradients and quadrupole couplings", "method": {"name": "r²SCAN", "program": "dft", "known_error": "In our tests on 74 crystals, 83 quadrupole couplings of various elements lay typically 10% from the measured ones, and within 25% four times in five, though small ones can be far off."}, "notes": ["The gradients are for atoms at rest. Vzz is the tensor's principal value of largest size. A coupling is the size of eQVzz/h, for the isotope's tabulated quadrupole moment Q (Stone, IAEA, INDC(NDS)-0833, 2021). A site's number counts its element's sites in the structure's order.", "Spin–orbit coupling is left out, which can move the gradients at and beside Tl and I. In our tests it moved some heavy elements' by next to nothing, and Bi's in Bi₂Se₃ by over half.", "We haven't compared a gradient at Tl with measurement, so the known error doesn't cover it.", "The remaining notes are on the crystal's structure and ground state.", "r²SCAN puts Cu's and Ag's filled d levels too high, so such a compound's gap is typically 1 to 2 eV too narrow, and can close."], "caution": "Some of these results are doubtful; see the notes after them.", "structure": {"cell": {"a": 5.894, "b": 5.668, "c": 8.294, "beta": 105.22}, "sites": [["Tl", "2e", 0.1904, 0.25, 0.4265], ["Ag", "2e", 0.1983, 0.25, 0.8975], ["Ag", "2e", 0.5104, 0.25, 0.2268], ["I", "2e", 0.7153, 0.25, 0.917], ["F", "4f", 0.162, -0.0011, 0.6581]], "relaxed_in": "r²SCAN", "starting_structure": "a calculated one from the Alexandria database"}, "values": {"sites": {"Tl": {"Vzz_1e21_V_per_m2": -19.5, "asymmetry": 0.09}, "Ag1": {"Vzz_1e21_V_per_m2": -2.11, "asymmetry": 0.34}, "Ag2": {"Vzz_1e21_V_per_m2": -3.6, "asymmetry": 0.92}, "I": {"Vzz_1e21_V_per_m2": -24.0, "asymmetry": 0.22, "Vzz_axis": "at 83° to its shortest bond (to Ag)", "isotope": "127I", "quadrupole_coupling_size_MHz": 399, "highest_NQR_line_MHz": 119}, "F": {"Vzz_1e21_V_per_m2": -0.81, "asymmetry": 0.37}}}, "ground_state": {"method": "r²SCAN", "program": "dft", "energy_above_hull_meV_per_atom": 28, "magnetic_order": "none"}, "notes_on_the_results": {"notes": ["By Löwdin's projections, I's p orbital along the axis of Vzz holds 1.86 electrons, and the two across it 1.75 each on average. These counts move charge from anions to cations, so they compare only between sites with like neighbours, and to about 0.03 electron. In our tests an imbalance of under 0.2 electron followed the gradient poorly.", "Where the asymmetry is near 1, Vzz's sign and axis say little."]}, "run_times": {"this_property": ["r²SCAN single point with electric field gradients (12 atoms, 160 k-points): 41 s on 4 vCPUs (Intel Xeon).", "r²SCAN single point (12 atoms, 160 k-points): 58 s on 4 vCPUs (Intel Xeon).", "Together these used 6.6 vCPU-minutes."]}}